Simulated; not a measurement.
{"formula": "CsRbPbF6", "space_group": "P312", "property": "Bader charges", "method": {"name": "r²SCAN, with Bader's analysis of the density", "program": "our DFT code", "known_error": "In our tests on over 100 crystals, our DFT code's and VASP's mean charges of an element differed by 0.01 e in the median, and by about 0.3 e at most, in perchlorates, where our DFT code's match a calculation with all the electrons."}, "notes": ["A Bader charge is not an oxidation state: in a salt it's usually smaller, and in an alloy it also counts how the atoms share the space.", "Our own script averages the atoms' charges, and gives any maximum of the density on a bond between two like atoms of a non-metal or metalloid to those atoms.", "The values leave out spin–orbit coupling.", "The remaining notes are on the crystal's structure and ground state.", "The gap of a halide in r²SCAN is typically 25 to 35% too narrow, by our tests."], "structure": {"cell": {"a": 6.724, "c": 5.626}, "sites": [["Cs", "1a", 0, 0, 0], ["Rb", "1d", "1/3", "2/3", 0.5], ["Pb", "1f", "2/3", "1/3", 0.5], ["F", "6l", 0.4098, 0.0753, 0.7053]], "relaxed_in": "r²SCAN", "starting_structure": "a calculated one from the Alexandria database"}, "values": {"mean_charges_e": {"Cs": 0.95, "Rb": 0.92, "Pb": 2.48, "F": -0.73}, "mean_basin_volumes_Å3": {"Cs": 38.1, "Rb": 26.4, "Pb": 13.2, "F": 18.5}}, "ground_state": {"method": "r²SCAN", "program": "our DFT code", "energy_above_hull_meV_per_atom": 53, "magnetic_order": "none"}, "notes_on_the_results": {"notes": ["The basins leave out 14% of the cell, where the density is under 0.001 electrons per bohr³."]}, "run_times": {"this_property": ["Our DFT code, r²SCAN single point with Bader charges (9 atoms, 252 k-points): 20 s on 4 vCPUs (Intel Xeon)."]}}